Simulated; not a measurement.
{"formula": "Ba(O2)2", "space_group": "P2_1/c", "property": "orbital make-up of the electronic states", "method": {"name": "r²SCAN, with Löwdin's projections of the states", "program": "our DFT code", "known_error": "In our tests on 61 crystals, our DFT code and VASP agreed within 0.05 eV on a centre and 1 point on a share nine times in ten, but another choice of orbitals often changes a share by 10 to 60% of itself, and typically moves a centre by 0.1 eV, or by 0.3 for an early metal's d and 0.7 for a metal's p."}, "notes": ["Our DFT code projects the states on free atoms' orbitals, made orthogonal by Löwdin's method, and our own script averages over energy, so counts and shares are approximate.", "A shell's centre is the mean energy of the middle 80% of its filled states, over all its element's atoms, and its marks are the means around their 10% and 90% points. Its count includes its share of the bonds, so a formally empty shell has one too.", "What a shell has below the lowest energy that is counted, as in the 2s bands of N, O and F, is left out, so its count can be short.", "Energies are from the valence-band top, and states are counted down to −12 eV, or −17 for Ba 5p. A shell may have gaps between its marks, so its centre is a mean and needn't be a level. Weight in a distant band can pull a mark far out, and the centre too.", "The shares of the highest filled and the lowest empty state are means over any states that are degenerate with them. Those within 0.3 eV can differ, since a flatter band nearby can outweigh that state.", "The rest of the states lies in shells that aren't named, such as most elements' outer s, or in no orbital, as between the atoms. Most metals' empty p shells aren't projected on, so their neighbours' counts and shares take in part of that weight.", "The empty d shell of Ba is projected on for the shares, and not for the counts.", "The d shell of Ba is wide enough to take in part of the neighbours' states, so its weight in the filled states can be too high.", "These states are calculated without spin–orbit coupling, which would split Ba 5p.", "The remaining notes are on the crystal's structure and ground state.", "Where the moments lie on non-metals, the gap in r²SCAN can be far narrower than a hybrid functional's.", "r²SCAN can choose the wrong magnetic order, or give one to a crystal that really has none."], "caution": "The crystal's structure or ground state is in some doubt; see the notes after the results.", "structure": {"cell": {"a": 4.229, "b": 10.236, "c": 8.099, "beta": 104.63}, "sites": [["Ba", "4e", 0.1848, 0.1618, 0.3193], ["O", "4e", 0.1315, 0.0728, 0.7303], ["O", "4e", 0.2267, 0.7081, 0.5076], ["O", "4e", 0.2945, 0.0129, 0.6326], ["O", "4e", 0.4209, 0.7122, 0.4024]], "relaxed_in": "r²SCAN", "starting_structure": "a calculated one from the Alexandria database"}, "values": {"filled_shells": {"Ba 5p": {"electrons_per_atom": 6.0, "centre_eV": -11.81, "lower_mark_eV": -12.1, "upper_mark_eV": -10.2}, "O 2p": {"electrons_per_atom": 4.2, "centre_eV": -4.5, "lower_mark_eV": -7.1, "upper_mark_eV": -0.6}}, "shares_within_0.3_eV_of_the_valence_band_top_percent": {"O 2p": 93, "Ba 5d": 5, "the rest": 2}, "shares_within_0.3_eV_of_the_conduction_band_bottom_percent": {"O 2p": 94, "Ba 5d": 4, "the rest": 2}, "shares_of_the_highest_filled_state_percent": {"O 2p": 95, "Ba 5d": 3, "the rest": 2}, "shares_of_the_lowest_empty_state_percent": {"O 2p": 91, "Ba 5d": 6, "the rest": 3}, "other_spins_edge_below_the_valence_band_top_eV": 0.5, "other_spins_edge_above_the_conduction_band_bottom_eV": 3.93, "top_and_bottom_have_opposite_spins": false}, "ground_state": {"method": "r²SCAN", "program": "our DFT code", "energy_above_hull_meV_per_atom": 57, "magnetic_order": "ferromagnetic", "kind_of_order_is_decided_in_this_method": false}, "notes_on_the_results": {"notes": ["The highest energy at which Ba 5p holds most of the states is −11.25 eV, and the next band begins 3.55 eV above that.", "The remaining notes are on the crystal's structure and ground state.", "Started from a learned potential's guess instead, DFT relaxes the crystal into another form, with space group P2_1/c and 16.13 Å³ per atom, which is 14 meV per atom lower, and which the energy above the hull doesn't count."]}, "run_times": {"this_property": ["Our DFT code, r²SCAN single point with density of states, 2 runs (20 atoms, 84 k-points, 588-point k-mesh for the density of states, spin-polarised): 53 to 80 s each on 16 vCPUs (AMD EPYC).", "Of these, the runs added for the analysis of the shells (methods run: r²SCAN) used 14 vCPU-minutes.", "Of these, the runs added for the analysis of the band edges (methods run: r²SCAN) used 21 vCPU-minutes.", "A calculation may also rest on runs that weren't added for it."]}}